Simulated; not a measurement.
{"formula": "Rb2CaHgF6", "space_group": "Fm-3m", "property": "refractive index and optical absorption", "method": {"name": "r²SCAN by independent particles, moved to HSE06's gap, without excitons, local fields, phonons or spin–orbit coupling", "program": "dft", "known_error": "In our tests on 54 crystals with direct gaps over 1.2 eV, it missed the refractive index measured below the gap by 3% on average, while Abbe numbers were about a quarter too high, and absorption near the edge was often only half the measured."}, "notes": ["If p, d or f levels of Hg form a band edge, spin–orbit coupling mixes them, which can brighten a weak or forbidden transition, though not one that parity forbids.", "The onsets rest on HSE06's gap, which is too narrow in such halides, and leave out excitons, which lower a real edge and so take back part of that error. In our tests on five, that gap lay from 1.5 eV under the measured edge of absorption to 0.3 above it.", "The remaining notes are on the crystal's structure and ground state.", "The gap of a halide in r²SCAN is typically 25 to 35% too narrow, by our tests.", "With spin–orbit coupling a gap in r²SCAN is usually too narrow, so it needn't be nearer the real one than the gap without."], "caution": "Some of these results are doubtful; see the notes after them.", "structure": {"cell": {"a": 8.989}, "sites": [["Rb", "8c", 0.25, 0.25, 0.25], ["Ca", "4a", 0, 0, 0], ["Hg", "4b", 0.5, 0.5, 0.5], ["F", "24e", 0.2461, 0, 0]], "relaxed_in": "r²SCAN", "starting_structure": "a calculated one from the Alexandria database"}, "values": {"refractive_index_at_long_wavelengths": 1.5, "electronic_permittivity": 2.24, "refractive_index_at_589_nm": 1.51, "abbe_number": 68, "onset_of_direct_absorption_at_1_per_μm_eV": 5.72, "onset_above_band_gap_eV": 0.42, "onset_of_direct_absorption_at_10_per_μm_eV": 7.14, "direct_absorption_at_589_nm_per_μm": 0, "efficiency_of_an_ideal_solar_cell_0.5_μm_thick_by_direct_absorption_percent": 0.0}, "ground_state": {"method": "r²SCAN", "program": "dft", "energy_above_hull_meV_per_atom": 8, "magnetic_order": "none"}, "notes_on_the_results": {"notes": ["Every transition is moved up by 1.36 eV, which makes the least direct gap 5.68 eV, as in HSE06. The band gap in HSE06 is 5.31 eV, and without phonons nothing is absorbed between the two.", "The transition across r²SCAN's least direct gap, at Γ, is forbidden or nearly so: its Kane energy 2|p|²/m is under 0.01 eV. The first transition at that point whose mean Kane energy is 1 eV or more lies 1.17 eV higher.", "Up to 13 eV, the mean ε₂, smoothed by 0.1 eV, has 7 peaks, of which the lowest in energy and the most prominent are 0.24 at 6.2 eV, 1.3 at 7.6 eV, 1.9 at 8.6 eV and 2.4 at 12.1 eV.", "Spin–orbit coupling, which is left out, narrows the least direct gap by 0.14 eV, and may move the onsets by as much."]}, "run_times": {"this_property": ["HSE06 single point with band energies (10 atoms, 3×3×3 k-mesh, bands at 3 k-points): 10 s on 16 vCPUs (AMD EPYC).", "r²SCAN single point with independent-particle optics (10 atoms, 5×5×5 k-mesh, 87 bands, k·p interpolation between the k-points): 17 s on 4 vCPUs (Intel Xeon).", "r²SCAN single point with independent-particle optics (10 atoms, 5×5×5 k-mesh, 1 k-point for the optics, 25 empty bands): 6 s on 4 vCPUs (Intel Xeon).", "Together these used 4.2 vCPU-minutes."]}}